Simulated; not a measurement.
{"material": "amorphous La₀.₈Ti₀.₂O₁.₆ on GaN", "family": "amorphous insulators on GaN and silicon carbide", "design": {"channel": "GaN", "host": "La", "guest": "Ti", "share": 0.2, "nitrogen": 0}, "what": "one periodic stack of amorphous La₀.₈Ti₀.₂O₁.₆ and GaN(0001), with two interfaces", "formula": "Ga120La32Ti8H18N120O73", "method": "Quenched from the melt with the learned potential PET-MAD, and partly relaxed in r²SCAN with the channel's inner planes held. The barriers use this stack's line-up, HSE06 edges for the channel, and dielectric-dependent PBE0 edges for the vibrating glass. The channel is two mirrored halves, whose backs are capped with hydrogen and face each other across a gap.", "check_against_measurements": {"summary": "Barriers for holes were compared with 18 photoemission values from three groups, mostly of simple oxides on GaN. A change of insulator within one group's values was 0.63 eV off, against 1.03 eV for predicting no change, but among the metal oxides alone it was hardly better than predicting no change. Barriers for electrons failed the same check (1.6 eV off, no better than no change), and oxynitrides, the interface's own dipole and the other properties are unchecked.", "properties": {"barrier for holes": {"bar": "missed, with an error in a change of 0.63 eV, where 0.5 was allowed and predicting no change gives 1.03", "least_change_taken_as_resolved": "0.65 eV"}}, "failed": {"barrier for electrons": "an error in a change of 1.63 eV, against a bar of 0.50 and 1.60 for predicting no change"}}, "known_limit": "Against 12 measured cases on GaN and SiC, ten of this method's conduction edges were within about 0.8 eV, as often high as low. MgO's was about 3 eV too low, and that of an oxide of Al and Ti 1.5 eV too high. So a change in the barrier for electrons between insulators was no better than predicting none.", "caveats": ["By our own rule, a cell is partly crystallised if its cations' strongest Bragg peak is over half a perfect crystal's. Glassy ones have 0.15 to 0.4 of it, and some lie between.", "The hybrid's gaps of these glasses can miss those of real films by about 2 eV either way. Silica's is 9.9 eV against a measured 8.9 (Afanas'ev and Stesmans, 2000), and MgO's barriers on GaN are 2.3 eV for holes and 0.1 for electrons, against a measured 1.2 and 2.8 (Supardan and colleagues, 2019)."], "against_photoemission": "This very pair wasn't compared. In the check's La₂O₃ on GaN, the barrier for holes is 0.97 eV below one group's measured value. This design may miss by another amount.", "quench_ps": 13.8, "partly_crystallised": false, "strongest_bragg_peak_of_the_cations": 0.349, "barriers_ev": {"electrons": 1.743, "holes": 0.556}, "r2scan_gap_at_one_k_point_ev": 2.175, "largest_force_left_ev_angstrom": 0.115, "structure_from_learned_potential": {"lattice_angstrom": [[9.567, 5.524, 0.0], [-9.567, 5.524, 0.0], [0.0, 0.0, 48.511]], "sites_fractional": [["Ga", 0.9896, 0.4971, 0.5784], ["Ga", 0.1621, 0.8295, 0.5697], ["Ga", 0.0064, 0.001, 0.5812], ["Ga", 0.1738, 0.3354, 0.5783], ["Ga", 0.329, 0.6639, 0.5794], ["Ga", 0.332, 0.1653, 0.5688], ["Ga", 0.5036, 0.4943, 0.5785], ["Ga", 0.668, 0.8353, 0.5797], ["Ga", 0.4945, 0.9929, 0.5778], ["Ga", 0.6638, 0.3191, 0.5789], ["Ga", 0.8301, 0.6663, 0.5802], ["Ga", 0.8445, 0.1686, 0.5791], ["N", 0.1626, 0.6626, 0.5648], ["N", 0.3305, 0.9971, 0.5633], ["N", 0.165, 0.1652, 0.5642], ["N", 0.3392, 0.5022, 0.5654], ["N", 0.4974, 0.8279, 0.5655], ["N", 0.502, 0.3284, 0.5641], ["N", 0.6655, 0.6668, 0.5659], ["N", 0.8392, 0.9982, 0.5661], ["N", 0.6682, 0.1562, 0.5651], ["N", 0.8229, 0.4961, 0.5653], ["N", 0.9964, 0.8313, 0.565], ["N", 0.0065, 0.3378, 0.5652], ["Ga", 0.1664, 0.6633, 0.5239], ["Ga", 0.3349, 0.9994, 0.5223], ["Ga", 0.1632, 0.1664, 0.5237], ["Ga", 0.3345, 0.5006, 0.5252], ["Ga", 0.5003, 0.8319, 0.5253], ["Ga", 0.5034, 0.336, 0.5236], ["Ga", 0.6667, 0.6673, 0.5255], ["Ga", 0.8334, 0.9996, 0.5257], ["Ga", 0.6678, 0.1656, 0.525], ["Ga", 0.8319, 0.5, 0.5252], ["Ga", 0.9963, 0.833, 0.5242], ["Ga", 0.0004, 0.3336, 0.525], ["N", 0.0, 0.5, 0.5116], ["N", 0.1667, 0.8333, 0.5116], ["N", 0.0, 0.0, 0.5116], ["N", 0.1667, 0.3333, 0.5116], ["N", 0.3333, 0.6667, 0.5116], ["N", 0.3333, 0.1667, 0.5116], ["N", 0.5, 0.5, 0.5116], ["N", 0.6667, 0.8333, 0.5116], ["N", 0.5, 0.0, 0.5116], ["N", 0.6667, 0.3333, 0.5116], ["N", 0.8333, 0.6667, 0.5116], ["N", 0.8333, 0.1667, 0.5116], ["Ga", 0.0, 0.5, 0.4713], ["Ga", 0.1667, 0.8333, 0.4713], ["Ga", 0.0, 0.0, 0.4713], ["Ga", 0.1667, 0.3333, 0.4713], ["Ga", 0.3333, 0.6667, 0.4713], ["Ga", 0.3333, 0.1667, 0.4713], ["Ga", 0.5, 0.5, 0.4713], ["Ga", 0.6667, 0.8333, 0.4713], ["Ga", 0.5, 0.0, 0.4713], ["Ga", 0.6667, 0.3333, 0.4713], ["Ga", 0.8333, 0.6667, 0.4713], ["Ga", 0.8333, 0.1667, 0.4713], ["N", 0.1667, 0.6667, 0.4581], ["N", 0.3333, 1.0, 0.4581], ["N", 0.1667, 0.1667, 0.4581], ["N", 0.3333, 0.5, 0.4581], ["N", 0.5, 0.8333, 0.4581], ["N", 0.5, 0.3333, 0.4581], ["N", 0.6667, 0.6667, 0.4581], ["N", 0.8333, 1.0, 0.4581], ["N", 0.6667, 0.1667, 0.4581], ["N", 0.8333, 0.5, 0.4581], ["N", 0.0, 0.8333, 0.4581], ["N", 1.0, 0.3333, 0.4581], ["Ga", 0.1667, 0.6667, 0.4178], ["Ga", 0.3333, 1.0, 0.4178], ["Ga", 0.1667, 0.1667, 0.4178], ["Ga", 0.3333, 0.5, 0.4178], ["Ga", 0.5, 0.8333, 0.4178], ["Ga", 0.5, 0.3333, 0.4178], ["Ga", 0.6667, 0.6667, 0.4178], ["Ga", 0.8333, 1.0, 0.4178], ["Ga", 0.6667, 0.1667, 0.4178], ["Ga", 0.8333, 0.5, 0.4178], ["Ga", 0.0, 0.8333, 0.4178], ["Ga", 1.0, 0.3333, 0.4178], ["N", 0.0, 0.5, 0.4046], ["N", 0.1667, 0.8333, 0.4046], ["N", 0.0, 0.0, 0.4046], ["N", 0.1667, 0.3333, 0.4046], ["N", 0.3333, 0.6667, 0.4046], ["N", 0.3333, 0.1667, 0.4046], ["N", 0.5, 0.5, 0.4046], ["N", 0.6667, 0.8333, 0.4046], ["N", 0.5, 0.0, 0.4046], ["N", 0.6667, 0.3333, 0.4046], ["N", 0.8333, 0.6667, 0.4046], ["N", 0.8333, 0.1667, 0.4046], ["Ga", 0.0, 0.5, 0.3642], ["Ga", 0.1667, 0.8333, 0.3642], ["Ga", 0.0, 0.0, 0.3642], ["Ga", 0.1667, 0.3333, 0.3642], ["Ga", 0.3333, 0.6667, 0.3642], ["Ga", 0.3333, 0.1667, 0.3642], ["Ga", 0.5, 0.5, 0.3642], ["Ga", 0.6667, 0.8333, 0.3642], ["Ga", 0.5, 0.0, 0.3642], ["Ga", 0.6667, 0.3333, 0.3642], ["Ga", 0.8333, 0.6667, 0.3642], ["Ga", 0.8333, 0.1667, 0.3642], ["N", 0.1667, 0.6667, 0.351], ["N", 0.3333, 1.0, 0.351], ["N", 0.1667, 0.1667, 0.351], ["N", 0.3333, 0.5, 0.351], ["N", 0.5, 0.8333, 0.351], ["N", 0.5, 0.3333, 0.351], ["N", 0.6667, 0.6667, 0.351], ["N", 0.8333, 1.0, 0.351], ["N", 0.6667, 0.1667, 0.351], ["N", 0.8333, 0.5, 0.351], ["N", 0.0, 0.8333, 0.351], ["N", 1.0, 0.3333, 0.351], ["H", 0.3333, 1.0, 0.33], ["H", 0.1667, 0.1667, 0.33], ["H", 0.3333, 0.5, 0.33], ["H", 0.5, 0.8333, 0.33], ["H", 0.6667, 0.6667, 0.33], ["H", 0.6667, 0.1667, 0.33], ["H", 0.8333, 0.5, 0.33], ["H", 0.0, 0.8333, 0.33], ["H", 1.0, 0.3333, 0.33], ["Ga", 1.0, 0.5055, 0.9992], ["Ga", 0.1723, 0.8364, 0.0021], ["Ga", 0.9986, 0.9969, 0.0096], ["Ga", 0.1574, 0.3275, 0.9989], ["Ga", 0.3334, 0.6556, 0.9983], ["Ga", 0.3335, 0.167, 0.998], ["Ga", 0.5056, 0.495, 0.9967], ["Ga", 0.6611, 0.8217, 0.9996], ["Ga", 0.4958, 0.9943, 0.0022], ["Ga", 0.6698, 0.3335, 0.0], ["Ga", 0.8387, 0.6764, 0.9995], ["Ga", 0.8257, 0.1573, 0.001], ["N", 0.1705, 0.6659, 0.0128], ["N", 0.3359, 0.0048, 0.0141], ["N", 0.1662, 0.166, 0.0132], ["N", 0.3327, 0.4893, 0.0118], ["N", 0.4965, 0.8257, 0.0131], ["N", 0.5003, 0.3298, 0.0125], ["N", 0.6652, 0.6613, 0.0129], ["N", 0.8281, 0.9922, 0.0137], ["N", 0.6642, 0.1629, 0.0138], ["N", 0.8346, 0.5056, 0.0127], ["N", 0.0048, 0.8336, 0.0155], ["N", 0.9921, 0.3306, 0.0121], ["Ga", 0.1677, 0.6659, 0.0533], ["Ga", 0.334, 0.0016, 0.0539], ["Ga", 0.17, 0.1696, 0.0543], ["Ga", 0.3344, 0.499, 0.0525], ["Ga", 0.4988, 0.8315, 0.0534], ["Ga", 0.5002, 0.3336, 0.0528], ["Ga", 0.6658, 0.665, 0.0531], ["Ga", 0.8301, 0.9989, 0.0548], ["Ga", 0.666, 0.1668, 0.0539], ["Ga", 0.8336, 0.5007, 0.0531], ["Ga", 0.0002, 0.8306, 0.0554], ["Ga", 0.9994, 0.3337, 0.0531], ["N", 0.0, 0.5, 0.0667], ["N", 0.1667, 0.8333, 0.0667], ["N", 0.0, 0.0, 0.0667], ["N", 0.1667, 0.3333, 0.0667], ["N", 0.3333, 0.6667, 0.0667], ["N", 0.3333, 0.1667, 0.0667], ["N", 0.5, 0.5, 0.0667], ["N", 0.6667, 0.8333, 0.0667], ["N", 0.5, 0.0, 0.0667], ["N", 0.6667, 0.3333, 0.0667], ["N", 0.8333, 0.6667, 0.0667], ["N", 0.8333, 0.1667, 0.0667], ["Ga", 0.0, 0.5, 0.1071], ["Ga", 0.1667, 0.8333, 0.1071], ["Ga", 0.0, 0.0, 0.1071], ["Ga", 0.1667, 0.3333, 0.1071], ["Ga", 0.3333, 0.6667, 0.1071], ["Ga", 0.3333, 0.1667, 0.1071], ["Ga", 0.5, 0.5, 0.1071], ["Ga", 0.6667, 0.8333, 0.1071], ["Ga", 0.5, 0.0, 0.1071], ["Ga", 0.6667, 0.3333, 0.1071], ["Ga", 0.8333, 0.6667, 0.1071], ["Ga", 0.8333, 0.1667, 0.1071], ["N", 0.1667, 0.6667, 0.1203], ["N", 0.3333, 1.0, 0.1203], ["N", 0.1667, 0.1667, 0.1203], ["N", 0.3333, 0.5, 0.1203], ["N", 0.5, 0.8333, 0.1203], ["N", 0.5, 0.3333, 0.1203], ["N", 0.6667, 0.6667, 0.1203], ["N", 0.8333, 1.0, 0.1203], ["N", 0.6667, 0.1667, 0.1203], ["N", 0.8333, 0.5, 0.1203], ["N", 0.0, 0.8333, 0.1203], ["N", 1.0, 0.3333, 0.1203], ["Ga", 0.1667, 0.6667, 0.1606], ["Ga", 0.3333, 1.0, 0.1606], ["Ga", 0.1667, 0.1667, 0.1606], ["Ga", 0.3333, 0.5, 0.1606], ["Ga", 0.5, 0.8333, 0.1606], ["Ga", 0.5, 0.3333, 0.1606], ["Ga", 0.6667, 0.6667, 0.1606], ["Ga", 0.8333, 1.0, 0.1606], ["Ga", 0.6667, 0.1667, 0.1606], ["Ga", 0.8333, 0.5, 0.1606], ["Ga", 0.0, 0.8333, 0.1606], ["Ga", 1.0, 0.3333, 0.1606], ["N", 0.0, 0.5, 0.1738], ["N", 0.1667, 0.8333, 0.1738], ["N", 0.0, 0.0, 0.1738], ["N", 0.1667, 0.3333, 0.1738], ["N", 0.3333, 0.6667, 0.1738], ["N", 0.3333, 0.1667, 0.1738], ["N", 0.5, 0.5, 0.1738], ["N", 0.6667, 0.8333, 0.1738], ["N", 0.5, 0.0, 0.1738], ["N", 0.6667, 0.3333, 0.1738], ["N", 0.8333, 0.6667, 0.1738], ["N", 0.8333, 0.1667, 0.1738], ["Ga", 0.0, 0.5, 0.2142], ["Ga", 0.1667, 0.8333, 0.2142], ["Ga", 0.0, 0.0, 0.2142], ["Ga", 0.1667, 0.3333, 0.2142], ["Ga", 0.3333, 0.6667, 0.2142], ["Ga", 0.3333, 0.1667, 0.2142], ["Ga", 0.5, 0.5, 0.2142], ["Ga", 0.6667, 0.8333, 0.2142], ["Ga", 0.5, 0.0, 0.2142], ["Ga", 0.6667, 0.3333, 0.2142], ["Ga", 0.8333, 0.6667, 0.2142], ["Ga", 0.8333, 0.1667, 0.2142], ["N", 0.1667, 0.6667, 0.2273], ["N", 0.3333, 1.0, 0.2273], ["N", 0.1667, 0.1667, 0.2273], ["N", 0.3333, 0.5, 0.2273], ["N", 0.5, 0.8333, 0.2273], ["N", 0.5, 0.3333, 0.2273], ["N", 0.6667, 0.6667, 0.2273], ["N", 0.8333, 1.0, 0.2273], ["N", 0.6667, 0.1667, 0.2273], ["N", 0.8333, 0.5, 0.2273], ["N", 0.0, 0.8333, 0.2273], ["N", 1.0, 0.3333, 0.2273], ["H", 0.3333, 1.0, 0.2484], ["H", 0.1667, 0.1667, 0.2484], ["H", 0.3333, 0.5, 0.2484], ["H", 0.5, 0.8333, 0.2484], ["H", 0.6667, 0.6667, 0.2484], ["H", 0.6667, 0.1667, 0.2484], ["H", 0.8333, 0.5, 0.2484], ["H", 0.0, 0.8333, 0.2484], ["H", 1.0, 0.3333, 0.2484], ["O", 0.3177, 0.6173, 0.9608], ["La", 0.22, 0.3919, 0.7151], ["La", 0.0115, 0.7752, 0.8754], ["O", 0.7927, 0.1107, 0.9626], ["Ti", 0.9395, 0.9101, 0.8125], ["O", 0.1027, 0.6168, 0.6642], ["La", 0.0756, 0.96, 0.9404], ["O", 0.4434, 0.9642, 0.614], ["O", 0.6691, 0.8485, 0.6183], ["O", 0.667, 0.5277, 0.7553], ["O", 0.1804, 0.4595, 0.8415], ["O", 0.7939, 0.0269, 0.6759], ["O", 0.2749, 0.6335, 0.8945], ["La", 0.4678, 0.6182, 0.6388], ["Ti", 0.3083, 0.1473, 0.884], ["O", 0.7496, 0.25, 0.6758], ["O", 0.9796, 0.1274, 0.7232], ["O", 0.7582, 0.599, 0.8823], ["La", 0.3137, 0.4143, 0.9366], ["O", 0.5345, 0.3341, 0.6684], ["O", 0.0129, 0.569, 0.7666], ["La", 0.5796, 0.3512, 0.7893], ["O", 0.5619, 0.1124, 0.7866], ["La", 0.2069, 0.7152, 0.9377], ["O", 0.8818, 0.3233, 0.7327], ["O", 0.6358, 0.7013, 0.6729], ["O", 0.9974, 0.9788, 0.7694], ["O", 0.2758, 0.9931, 0.9047], ["O", 0.3205, 0.4292, 0.6693], ["La", 0.6574, 0.647, 0.8444], ["O", 0.1266, 0.3709, 0.7706], ["O", 0.9735, 0.9487, 0.9], ["La", 0.4511, 0.8645, 0.8713], ["O", 0.4577, 0.4798, 0.8024], ["O", 0.3185, 0.1775, 0.787], ["O", 0.2208, 0.2208, 0.9028], ["O", 0.284, 0.7773, 0.7949], ["Ti", 0.6335, 0.9576, 0.9476], ["O", 0.7634, 0.0542, 0.7701], ["La", 0.9916, 0.119, 0.8721], ["O", 0.7603, 0.3537, 0.912], ["O", 0.8729, 0.181, 0.6165], ["La", 0.2641, 0.829, 0.6462], ["O", 0.5158, 0.4668, 0.616], ["O", 0.9951, 0.535, 0.8647], ["O", 0.8054, 0.5699, 0.6871], ["O", 0.4116, 0.0208, 0.7388], ["O", 0.2977, 0.0433, 0.6661], ["O", 0.9571, 0.4954, 0.615], ["La", 0.074, 0.4105, 0.6394], ["O", 0.0467, 0.0011, 0.6177], ["La", 0.2173, 0.3022, 0.8088], ["La", 0.3235, 0.9912, 0.8171], ["La", 0.7702, 0.5655, 0.9329], ["O", 0.5066, 0.8451, 0.7531], ["Ti", 0.1297, 0.493, 0.8754], ["O", 0.4942, 0.9811, 0.9634], ["O", 0.0607, 0.3475, 0.8993], ["O", 0.4689, 0.908, 0.6727], ["O", 0.3649, 0.265, 0.719], ["O", 0.5229, 0.4861, 0.9585], ["O", 0.2299, 0.118, 0.8491], ["O", 0.2088, 0.3377, 0.6151], ["La", 0.2572, 0.7579, 0.7484], ["O", 0.5216, 0.0689, 0.8445], ["O", 0.0443, 0.8236, 0.8062], ["O", 0.493, 0.2666, 0.8895], ["La", 0.3263, 0.2492, 0.6437], ["La", 0.6605, 0.0762, 0.6373], ["La", 0.9014, 0.7185, 0.7609], ["La", 0.2219, 0.074, 0.744], ["La", 0.7283, 0.3451, 0.8664], ["O", 0.6914, 0.4612, 0.8273], ["O", 0.6882, 0.3309, 0.9626], ["La", 0.7244, 0.0782, 0.8199], ["O", 0.8696, 0.7446, 0.9641], ["O", 0.9826, 0.0947, 0.8197], ["La", 0.5835, 0.4984, 0.7048], ["O", 0.017, 0.3306, 0.6857], ["O", 0.6664, 0.0723, 0.7197], ["Ti", 0.8735, 0.0071, 0.7497], ["O", 0.6418, 0.8134, 0.9614], ["O", 0.5859, 0.8227, 0.843], ["O", 0.7617, 0.8292, 0.7367], ["O", 0.769, 0.7747, 0.7978], ["La", 0.0968, 0.6158, 0.8177], ["O", 0.296, 0.6504, 0.6172], ["O", 0.6398, 0.2713, 0.6154], ["La", 0.5518, 0.6642, 0.7711], ["La", 0.4901, 0.1319, 0.6936], ["Ti", 0.9619, 0.378, 0.7669], ["La", 0.9801, 0.5343, 0.703], ["La", 0.5846, 0.8308, 0.7033], ["O", 0.199, 0.583, 0.7188], ["La", 0.9133, 0.3198, 0.9382], ["O", 0.462, 0.5927, 0.7272], ["O", 0.8264, 0.1847, 0.8592], ["O", 0.005, 0.5252, 0.9609], ["Ti", 0.582, 0.0325, 0.7549], ["O", 0.1199, 0.2983, 0.9615], ["O", 0.1867, 0.8663, 0.9651], ["La", 0.7492, 0.4726, 0.6412], ["O", 0.8827, 0.8538, 0.8474], ["O", 0.8634, 0.3275, 0.798], ["O", 0.5969, 0.9736, 0.9123], ["O", 0.225, 0.8049, 0.8495], ["La", 0.5062, 0.1744, 0.935], ["O", 0.0963, 0.8241, 0.7336], ["O", 0.0119, 0.7202, 0.9189], ["La", 0.8597, 0.8747, 0.6457], ["O", 0.3211, 0.1729, 0.9598], ["O", 0.8308, 0.6898, 0.6179], ["Ti", 0.8445, 0.1851, 0.6978]]}, "structure_after_r2scan": {"lattice_angstrom": [[9.567, 5.524, 0.0], [-9.567, 5.524, 0.0], [0.0, 0.0, 48.511]], "sites_fractional": [["Ga", 0.9881, 0.4974, 0.5784], ["Ga", 0.1621, 0.8313, 0.5708], ["Ga", 0.0097, 0.0036, 0.5803], ["Ga", 0.171, 0.337, 0.5793], ["Ga", 0.329, 0.6677, 0.5798], ["Ga", 0.3321, 0.1675, 0.5705], ["Ga", 0.5011, 0.5002, 0.5789], ["Ga", 0.6692, 0.8404, 0.5788], ["Ga", 0.4966, 0.9974, 0.5786], ["Ga", 0.6657, 0.3282, 0.5802], ["Ga", 0.8294, 0.6721, 0.5806], ["Ga", 0.8456, 0.1683, 0.5794], ["N", 0.162, 0.6642, 0.565], ["N", 0.3308, 0.9993, 0.5637], ["N", 0.167, 0.1699, 0.5641], ["N", 0.336, 0.5046, 0.5655], ["N", 0.4971, 0.8323, 0.5654], ["N", 0.5012, 0.3327, 0.5649], ["N", 0.6645, 0.6703, 0.5655], ["N", 0.8413, 0.0002, 0.5654], ["N", 0.6697, 0.1629, 0.5661], ["N", 0.8239, 0.5019, 0.5654], ["N", 0.9974, 0.8331, 0.5646], ["N", 0.0046, 0.3383, 0.5651], ["Ga", 0.1662, 0.6637, 0.5243], ["Ga", 0.3348, 0.9999, 0.523], ["Ga", 0.164, 0.1671, 0.524], ["Ga", 0.3339, 0.5007, 0.5256], ["Ga", 0.4999, 0.8324, 0.5254], ["Ga", 0.5031, 0.3361, 0.5243], ["Ga", 0.6667, 0.6676, 0.5256], ["Ga", 0.834, 0.0001, 0.5255], ["Ga", 0.6682, 0.1666, 0.5258], ["Ga", 0.8316, 0.5007, 0.5256], ["Ga", 0.9966, 0.8329, 0.5243], ["Ga", 0.0005, 0.3336, 0.5253], ["N", 0.0, 0.5, 0.5116], ["N", 0.1667, 0.8333, 0.5116], ["N", 0.0, 0.0, 0.5116], ["N", 0.1667, 0.3333, 0.5116], ["N", 0.3333, 0.6667, 0.5116], ["N", 0.3333, 0.1667, 0.5116], ["N", 0.5, 0.5, 0.5116], ["N", 0.6667, 0.8333, 0.5116], ["N", 0.5, 0.0, 0.5116], ["N", 0.6667, 0.3333, 0.5116], ["N", 0.8333, 0.6667, 0.5116], ["N", 0.8333, 0.1667, 0.5116], ["Ga", 0.0, 0.5, 0.4713], ["Ga", 0.1667, 0.8333, 0.4713], ["Ga", 0.0, 0.0, 0.4713], ["Ga", 0.1667, 0.3333, 0.4713], ["Ga", 0.3333, 0.6667, 0.4713], ["Ga", 0.3333, 0.1667, 0.4713], ["Ga", 0.5, 0.5, 0.4713], ["Ga", 0.6667, 0.8333, 0.4713], ["Ga", 0.5, 0.0, 0.4713], ["Ga", 0.6667, 0.3333, 0.4713], ["Ga", 0.8333, 0.6667, 0.4713], ["Ga", 0.8333, 0.1667, 0.4713], ["N", 0.1667, 0.6667, 0.4581], ["N", 0.3333, 1.0, 0.4581], ["N", 0.1667, 0.1667, 0.4581], ["N", 0.3333, 0.5, 0.4581], ["N", 0.5, 0.8333, 0.4581], ["N", 0.5, 0.3333, 0.4581], ["N", 0.6667, 0.6667, 0.4581], ["N", 0.8333, 1.0, 0.4581], ["N", 0.6667, 0.1667, 0.4581], ["N", 0.8333, 0.5, 0.4581], ["N", 0.0, 0.8333, 0.4581], ["N", 1.0, 0.3333, 0.4581], ["Ga", 0.1667, 0.6667, 0.4178], ["Ga", 0.3333, 1.0, 0.4178], ["Ga", 0.1667, 0.1667, 0.4178], ["Ga", 0.3333, 0.5, 0.4178], ["Ga", 0.5, 0.8333, 0.4178], ["Ga", 0.5, 0.3333, 0.4178], ["Ga", 0.6667, 0.6667, 0.4178], ["Ga", 0.8333, 1.0, 0.4178], ["Ga", 0.6667, 0.1667, 0.4178], ["Ga", 0.8333, 0.5, 0.4178], ["Ga", 0.0, 0.8333, 0.4178], ["Ga", 1.0, 0.3333, 0.4178], ["N", 0.0, 0.5, 0.4046], ["N", 0.1667, 0.8333, 0.4046], ["N", 0.0, 0.0, 0.4046], ["N", 0.1667, 0.3333, 0.4046], ["N", 0.3333, 0.6667, 0.4046], ["N", 0.3333, 0.1667, 0.4046], ["N", 0.5, 0.5, 0.4046], ["N", 0.6667, 0.8333, 0.4046], ["N", 0.5, 0.0, 0.4046], ["N", 0.6667, 0.3333, 0.4046], ["N", 0.8333, 0.6667, 0.4046], ["N", 0.8333, 0.1667, 0.4046], ["Ga", 0.0, 0.5, 0.3642], ["Ga", 0.1667, 0.8333, 0.3642], ["Ga", 0.0, 0.0, 0.3642], ["Ga", 0.1667, 0.3333, 0.3642], ["Ga", 0.3333, 0.6667, 0.3642], ["Ga", 0.3333, 0.1667, 0.3642], ["Ga", 0.5, 0.5, 0.3642], ["Ga", 0.6667, 0.8333, 0.3642], ["Ga", 0.5, 0.0, 0.3642], ["Ga", 0.6667, 0.3333, 0.3642], ["Ga", 0.8333, 0.6667, 0.3642], ["Ga", 0.8333, 0.1667, 0.3642], ["N", 0.1667, 0.6667, 0.351], ["N", 0.3333, 1.0, 0.351], ["N", 0.1667, 0.1667, 0.351], ["N", 0.3333, 0.5, 0.351], ["N", 0.5, 0.8333, 0.351], ["N", 0.5, 0.3333, 0.351], ["N", 0.6667, 0.6667, 0.351], ["N", 0.8333, 1.0, 0.351], ["N", 0.6667, 0.1667, 0.351], ["N", 0.8333, 0.5, 0.351], ["N", 0.0, 0.8333, 0.351], ["N", 1.0, 0.3333, 0.351], ["H", 0.3333, 1.0, 0.33], ["H", 0.1667, 0.1667, 0.33], ["H", 0.3333, 0.5, 0.33], ["H", 0.5, 0.8333, 0.33], ["H", 0.6667, 0.6667, 0.33], ["H", 0.6667, 0.1667, 0.33], ["H", 0.8333, 0.5, 0.33], ["H", 0.0, 0.8333, 0.33], ["H", 1.0, 0.3333, 0.33], ["Ga", 0.0027, 0.5107, 0.9993], ["Ga", 0.1741, 0.842, 0.0024], ["Ga", 0.9967, 0.9947, 0.008], ["Ga", 0.1599, 0.33, 0.9983], ["Ga", 0.3351, 0.6616, 0.9986], ["Ga", 0.3369, 0.1702, 0.9984], ["Ga", 0.5078, 0.4989, 0.9965], ["Ga", 0.663, 0.8271, 0.998], ["Ga", 0.499, 0.0004, 0.0024], ["Ga", 0.6735, 0.3373, 0.0003], ["Ga", 0.8412, 0.6827, 0.9997], ["Ga", 0.8304, 0.1643, 0.0012], ["N", 0.1725, 0.6709, 0.0131], ["N", 0.339, 0.0088, 0.0147], ["N", 0.1654, 0.1658, 0.0127], ["N", 0.3344, 0.4933, 0.0116], ["N", 0.4994, 0.8308, 0.013], ["N", 0.5037, 0.3344, 0.0126], ["N", 0.6661, 0.6667, 0.0127], ["N", 0.8294, 0.996, 0.0134], ["N", 0.6681, 0.1673, 0.0144], ["N", 0.8371, 0.5108, 0.0128], ["N", 0.007, 0.8358, 0.0164], ["N", 0.9965, 0.3363, 0.0122], ["Ga", 0.1679, 0.6668, 0.0532], ["Ga", 0.3344, 0.002, 0.0541], ["Ga", 0.1691, 0.1688, 0.0537], ["Ga", 0.3345, 0.4993, 0.0521], ["Ga", 0.4994, 0.8321, 0.0531], ["Ga", 0.5007, 0.3342, 0.0526], ["Ga", 0.6656, 0.6659, 0.0528], ["Ga", 0.8302, 0.9989, 0.0542], ["Ga", 0.6664, 0.1672, 0.0539], ["Ga", 0.834, 0.5017, 0.0529], ["Ga", 0.0004, 0.8314, 0.0555], ["Ga", 0.0, 0.3345, 0.0529], ["N", 0.0, 0.5, 0.0667], ["N", 0.1667, 0.8333, 0.0667], ["N", 0.0, 0.0, 0.0667], ["N", 0.1667, 0.3333, 0.0667], ["N", 0.3333, 0.6667, 0.0667], ["N", 0.3333, 0.1667, 0.0667], ["N", 0.5, 0.5, 0.0667], ["N", 0.6667, 0.8333, 0.0667], ["N", 0.5, 0.0, 0.0667], ["N", 0.6667, 0.3333, 0.0667], ["N", 0.8333, 0.6667, 0.0667], ["N", 0.8333, 0.1667, 0.0667], ["Ga", 0.0, 0.5, 0.1071], ["Ga", 0.1667, 0.8333, 0.1071], ["Ga", 0.0, 0.0, 0.1071], ["Ga", 0.1667, 0.3333, 0.1071], ["Ga", 0.3333, 0.6667, 0.1071], ["Ga", 0.3333, 0.1667, 0.1071], ["Ga", 0.5, 0.5, 0.1071], ["Ga", 0.6667, 0.8333, 0.1071], ["Ga", 0.5, 0.0, 0.1071], ["Ga", 0.6667, 0.3333, 0.1071], ["Ga", 0.8333, 0.6667, 0.1071], ["Ga", 0.8333, 0.1667, 0.1071], ["N", 0.1667, 0.6667, 0.1203], ["N", 0.3333, 1.0, 0.1203], ["N", 0.1667, 0.1667, 0.1203], ["N", 0.3333, 0.5, 0.1203], ["N", 0.5, 0.8333, 0.1203], ["N", 0.5, 0.3333, 0.1203], ["N", 0.6667, 0.6667, 0.1203], ["N", 0.8333, 1.0, 0.1203], ["N", 0.6667, 0.1667, 0.1203], ["N", 0.8333, 0.5, 0.1203], ["N", 0.0, 0.8333, 0.1203], ["N", 1.0, 0.3333, 0.1203], ["Ga", 0.1667, 0.6667, 0.1606], ["Ga", 0.3333, 1.0, 0.1606], ["Ga", 0.1667, 0.1667, 0.1606], ["Ga", 0.3333, 0.5, 0.1606], ["Ga", 0.5, 0.8333, 0.1606], ["Ga", 0.5, 0.3333, 0.1606], ["Ga", 0.6667, 0.6667, 0.1606], ["Ga", 0.8333, 1.0, 0.1606], ["Ga", 0.6667, 0.1667, 0.1606], ["Ga", 0.8333, 0.5, 0.1606], ["Ga", 0.0, 0.8333, 0.1606], ["Ga", 1.0, 0.3333, 0.1606], ["N", 0.0, 0.5, 0.1738], ["N", 0.1667, 0.8333, 0.1738], ["N", 0.0, 0.0, 0.1738], ["N", 0.1667, 0.3333, 0.1738], ["N", 0.3333, 0.6667, 0.1738], ["N", 0.3333, 0.1667, 0.1738], ["N", 0.5, 0.5, 0.1738], ["N", 0.6667, 0.8333, 0.1738], ["N", 0.5, 0.0, 0.1738], ["N", 0.6667, 0.3333, 0.1738], ["N", 0.8333, 0.6667, 0.1738], ["N", 0.8333, 0.1667, 0.1738], ["Ga", 0.0, 0.5, 0.2142], ["Ga", 0.1667, 0.8333, 0.2142], ["Ga", 0.0, 0.0, 0.2142], ["Ga", 0.1667, 0.3333, 0.2142], ["Ga", 0.3333, 0.6667, 0.2142], ["Ga", 0.3333, 0.1667, 0.2142], ["Ga", 0.5, 0.5, 0.2142], ["Ga", 0.6667, 0.8333, 0.2142], ["Ga", 0.5, 0.0, 0.2142], ["Ga", 0.6667, 0.3333, 0.2142], ["Ga", 0.8333, 0.6667, 0.2142], ["Ga", 0.8333, 0.1667, 0.2142], ["N", 0.1667, 0.6667, 0.2273], ["N", 0.3333, 1.0, 0.2273], ["N", 0.1667, 0.1667, 0.2273], ["N", 0.3333, 0.5, 0.2273], ["N", 0.5, 0.8333, 0.2273], ["N", 0.5, 0.3333, 0.2273], ["N", 0.6667, 0.6667, 0.2273], ["N", 0.8333, 1.0, 0.2273], ["N", 0.6667, 0.1667, 0.2273], ["N", 0.8333, 0.5, 0.2273], ["N", 0.0, 0.8333, 0.2273], ["N", 1.0, 0.3333, 0.2273], ["H", 0.3333, 1.0, 0.2484], ["H", 0.1667, 0.1667, 0.2484], ["H", 0.3333, 0.5, 0.2484], ["H", 0.5, 0.8333, 0.2484], ["H", 0.6667, 0.6667, 0.2484], ["H", 0.6667, 0.1667, 0.2484], ["H", 0.8333, 0.5, 0.2484], ["H", 0.0, 0.8333, 0.2484], ["H", 1.0, 0.3333, 0.2484], ["O", 0.3212, 0.6355, 0.9611], ["La", 0.245, 0.4555, 0.7161], ["La", 0.0375, 0.8306, 0.8754], ["O", 0.8042, 0.1295, 0.9631], ["Ti", 0.9669, 0.9706, 0.8132], ["O", 0.0941, 0.6601, 0.6608], ["La", 0.1027, 0.0048, 0.9402], ["O", 0.4542, 0.9869, 0.6148], ["O", 0.6717, 0.8673, 0.6167], ["O", 0.6929, 0.5895, 0.7566], ["O", 0.2032, 0.5076, 0.8428], ["O", 0.8217, 0.0793, 0.677], ["O", 0.297, 0.6956, 0.8935], ["La", 0.4928, 0.66, 0.6396], ["Ti", 0.3313, 0.1957, 0.8831], ["O", 0.7699, 0.2965, 0.6751], ["O", 0.0052, 0.1915, 0.7244], ["O", 0.7741, 0.6544, 0.883], ["La", 0.3195, 0.4448, 0.9362], ["O", 0.5573, 0.3856, 0.67], ["O", 0.0425, 0.6322, 0.7656], ["La", 0.6018, 0.4122, 0.7903], ["O", 0.5915, 0.175, 0.788], ["La", 0.2041, 0.7308, 0.9381], ["O", 0.9029, 0.3835, 0.7339], ["O", 0.6609, 0.7551, 0.6735], ["O", 0.0277, 0.0463, 0.771], ["O", 0.2957, 0.0391, 0.9035], ["O", 0.3289, 0.4766, 0.6687], ["La", 0.6815, 0.7095, 0.8446], ["O", 0.1566, 0.4391, 0.7702], ["O", 0.993, 0.9999, 0.9016], ["La", 0.4718, 0.9259, 0.872], ["O", 0.483, 0.5443, 0.8041], ["O", 0.346, 0.2405, 0.7876], ["O", 0.2388, 0.2638, 0.9021], ["O", 0.3085, 0.8364, 0.7948], ["Ti", 0.642, 0.9863, 0.9478], ["O", 0.7924, 0.1188, 0.7717], ["La", 0.0182, 0.1722, 0.8725], ["O", 0.7817, 0.4099, 0.9124], ["O", 0.8732, 0.1655, 0.6164], ["La", 0.2844, 0.874, 0.6491], ["O", 0.511, 0.4888, 0.6164], ["O", 0.0187, 0.591, 0.8646], ["O", 0.8238, 0.6151, 0.6896], ["O", 0.443, 0.0874, 0.74], ["O", 0.323, 0.0887, 0.6669], ["O", 0.9542, 0.489, 0.6147], ["La", 0.1046, 0.4565, 0.6414], ["O", 0.0602, 0.0067, 0.6162], ["La", 0.2395, 0.3621, 0.8086], ["La", 0.3502, 0.0505, 0.8165], ["La", 0.7807, 0.6124, 0.9307], ["O", 0.5343, 0.9082, 0.7547], ["Ti", 0.1522, 0.5478, 0.8757], ["O", 0.5023, 0.004, 0.964], ["O", 0.0949, 0.4124, 0.9022], ["O", 0.4939, 0.9582, 0.6739], ["O", 0.3838, 0.3295, 0.7192], ["O", 0.5269, 0.4982, 0.9585], ["O", 0.251, 0.1687, 0.8487], ["O", 0.1986, 0.3394, 0.6161], ["La", 0.2857, 0.8214, 0.7481], ["O", 0.546, 0.1321, 0.8458], ["O", 0.0666, 0.878, 0.8065], ["O", 0.5131, 0.3174, 0.8905], ["La", 0.3452, 0.2927, 0.6459], ["La", 0.6755, 0.1172, 0.638], ["La", 0.9291, 0.7822, 0.7611], ["La", 0.2487, 0.1371, 0.7443], ["La", 0.7485, 0.4003, 0.8663], ["O", 0.713, 0.5198, 0.8287], ["O", 0.6997, 0.3362, 0.9634], ["La", 0.7511, 0.1377, 0.8217], ["O", 0.8745, 0.773, 0.9664], ["O", 0.0056, 0.1547, 0.8213], ["La", 0.6073, 0.5513, 0.707], ["O", 0.0395, 0.3905, 0.6875], ["O", 0.6952, 0.1305, 0.7205], ["Ti", 0.9014, 0.0707, 0.7511], ["O", 0.641, 0.8327, 0.9601], ["O", 0.6143, 0.8909, 0.8438], ["O", 0.7911, 0.8924, 0.7383], ["O", 0.7957, 0.839, 0.7987], ["La", 0.1217, 0.6751, 0.8174], ["O", 0.3042, 0.6675, 0.6176], ["O", 0.6467, 0.3011, 0.6171], ["La", 0.5776, 0.7256, 0.7722], ["La", 0.5193, 0.1835, 0.6943], ["Ti", 0.9885, 0.4411, 0.7676], ["La", 0.0055, 0.592, 0.7041], ["La", 0.6128, 0.8858, 0.7048], ["O", 0.2384, 0.6602, 0.7151], ["La", 0.9109, 0.3388, 0.9363], ["O", 0.4885, 0.6535, 0.7282], ["O", 0.8529, 0.2425, 0.8621], ["O", 0.0117, 0.537, 0.9614], ["Ti", 0.6122, 0.0956, 0.7564], ["O", 0.1287, 0.3047, 0.961], ["O", 0.1896, 0.8821, 0.966], ["La", 0.7782, 0.5077, 0.6442], ["O", 0.9116, 0.9142, 0.8484], ["O", 0.9014, 0.3989, 0.8], ["O", 0.6176, 0.0372, 0.9138], ["O", 0.2508, 0.8663, 0.8494], ["La", 0.5214, 0.2083, 0.9343], ["O", 0.1246, 0.89, 0.7341], ["O", 0.0254, 0.7643, 0.9192], ["La", 0.8682, 0.9202, 0.6434], ["O", 0.3322, 0.1833, 0.9606], ["O", 0.8297, 0.7069, 0.6176], ["Ti", 0.8684, 0.2373, 0.6984]]}, "definitions": "The barrier for holes is the channel's valence edge less the insulator's, and that for electrons is the insulator's conduction edge less the channel's. By our own rule, the glass's valence edge passes over one filled level for every 20 anions, which in oxides usually puts it 0.2 to 0.7 eV under the highest, and with nitrogen can put it further. Its conduction edge passes over up to as many empty levels that are spread over fewer than ten atoms.", "run_times": ["r²SCAN and HSE06 on the channel's crystal (4 atoms): 11 s on 16 vCPUs (Intel Xeon).", "melt, quench and vibrations of the glass with PET-MAD, 6 runs (91 atoms): 893 to 1,368 s each on 4 vCPUs (AMD EPYC, Intel Xeon).", "r²SCAN relaxation of the glass in the DFT code, 6 runs (91 atoms): 183 to 804 s each on 16 vCPUs (AMD EPYC, Intel Xeon).", "levels of the glass in the DFT code, once with HSE06 and twice with dielectric-dependent PBE0, 6 runs (91 atoms): 216 to 385 s each on 16 vCPUs (AMD EPYC).", "melt and quench of the insulator on the channel with PET-MAD, 10 runs (281 atoms): 567 to 2,138 s each on 16 vCPUs (AMD EPYC, Intel Xeon).", "r²SCAN relaxation of the stack in the DFT code, 10 runs (371 atoms): 647 to 1,999 s each on 16 vCPUs (AMD EPYC, Intel Xeon)."]}